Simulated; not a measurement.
{"formula": "AuInTe", "space_group": "P3m1", "property": "Bader charges", "method": {"name": "r²SCAN+rVV10, with Bader's analysis of the density", "program": "our DFT code", "known_error": "In our tests on over 100 crystals, our DFT code's and VASP's mean charges of an element differed by 0.01 e in the median, and by about 0.3 e at most, in perchlorates, where our DFT code's match a calculation with all the electrons."}, "notes": ["A Bader charge is not an oxidation state: in a salt it's usually smaller, and in an alloy it also counts how the atoms share the space.", "Our own script averages the atoms' charges, and gives any maximum of the density on a bond between two like atoms of a non-metal or metalloid to those atoms.", "Electrons between the atoms, as in an electride, count as an atom's unless the density has a maximum there.", "The values leave out spin–orbit coupling."], "values": {"mean_charges_e": {"Au": -0.54, "In": 0.81, "Te": -0.27}, "mean_basin_volumes_Å3": {"Au": 24.6, "In": 19.8, "Te": 29.8}}, "structure": {"cell": {"a": 4.138, "c": 5.005}, "sites": [["Au", "1a", 0, 0, 0], ["In", "1b", "1/3", "2/3", 0.29], ["Te", "1c", "2/3", "1/3", 0.6826]], "relaxed_in": "r²SCAN+rVV10", "starting_structure": "a calculated one from the Alexandria database"}, "ground_state": {"method": "r²SCAN+rVV10", "program": "our DFT code", "energy_above_hull_meV_per_atom": 93, "magnetic_order": "none"}, "run_times": {"this_property": ["Our DFT code, r²SCAN+rVV10 single point with Bader charges (3 atoms, 3,328 k-points): 23 s on 4 vCPUs (Intel Xeon)."]}}